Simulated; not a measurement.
{"property": "core-level binding energies and their shifts (XPS)", "surface": "bare monoclinic HfO₂(-111)", "species": "TaCl5 (tantalum pentachloride), adsorbed whole. Its Ta is bonded to 1 O of the surface; 2 of its Cl are each bonded to 1 Hf of the surface.", "structure_from": "r²SCAN+rVV10 in our DFT code relaxed it, after a search with a learned potential. It's the lowest structure found in which the adsorbate stays whole, and its reactions, which may lead lower, weren't searched for. In that functional it lies at -3.50 eV from the clean slab and the free adsorbate.", "series": ["Core levels after adsorption of compounds of Ta on bare monoclinic HfO₂(-111), changing the ligands", "Core levels after adsorption of the compounds MCl5 on bare monoclinic HfO₂(-111), changing the central atom M", "Core levels after adsorption of TaCl5 on bare oxides, changing the oxide", "Core levels after adsorption of TaCl5 on monoclinic HfO₂(-111), changing how the surface is ended"], "slab": "The slab was cut from the bulk crystal, with 3 trilayers, of which the lowest is held. Its back is bare and relaxed. Here its cell has 72 O, 36 Hf, Ta and 5 Cl in all, on 1.31 nm², which makes 0.76 of the added species per nm².", "definition": "A binding energy is the energy that takes one electron out of that atom's core shell, with the other electrons relaxed and the nuclei held, as in the main line of an X-ray photoelectron spectrum (XPS). It counts from the clean face's vacuum level, with the substrate's own lines held where they are on the clean face, as spectra are aligned in practice. A measured spectrum counts from the sample's Fermi level, and so lies several eV lower, so it's the distances between the lines here, the substrate's included, that compare with one. A shift is this line less the other, so that a positive one is a higher binding energy. Its initial-state part is the change in the depth of the shell's Kohn–Sham level without a hole, and its final-state part is the rest, which is negative where the hole is better screened. Satellites, multiplets and vibrations are left out.", "method": "Plane-wave PAW DFT in VASP 6.6.1, in r²SCAN, HSE06 and PBEsol, all on that one structure, with a cutoff of 450 eV, real-space projectors, Gaussian smearing of 0.05 eV, the Γ point, and the Coulomb kernel cut off across the vacuum. The PAW files are O, Hf_sv_GW, Ta_pv and Cl_GW. Each energy is the difference of two self-consistent total energies, with and without the hole (ΔSCF). The hole is spherical and has no spin, and the rest of the core is frozen. The runs have no spin. The electron leaves the slab. Our own classical correction turns the thin slab, with a hole in every cell, into a thick solid with one hole. It treats the hole as a charge in a layered dielectric (after Komsa and Pasquarello, Phys. Rev. Lett. 110, 095505, 2013), whose permittivity is the slab's own answer to a field in r²SCAN. With a hole the bands' fillings are held, with few or no empty bands, so VASP's warnings of too few bands and of their order are expected. The energy is minimised until a step gains under 3 meV, or for at most 16 steps (twice, if those still gain over 30), in PBEsol from the ground state's orbitals, and then in each other functional from the last one's. That aims at the state which grows out of the ground state, though where the hole pulls an empty level down, electrons can drift into it. Charges are Bader's, from critic2, and count the hole's own. They're only a rough guide to a shift, since a hole makes its atom's basin swell, and the border between two atoms of one element moves easily. So a species' gain of Bader electrons overstates what the hole draws from the slab, most of all where its atom is bonded to the surface. A bond here is a distance within about 0.4 Å of the sum of two covalent radii.", "scale": "The calculation gives only differences, so each functional is made to match one measured line of each element, which no shift depends on: Ta 4f7/2 at 21.6 eV from the Fermi level in tantalum (as given by the X-Ray Data Booklet), with HSE06 made to match r²SCAN on TaCl5 gas instead; Cl 2p3/2 at 207.39 eV in HCl gas (as given by Beach, 1985); Hf 4f7/2 at 14.2 eV from the Fermi level in hafnium (as given by the X-Ray Data Booklet), with HSE06 made to match r²SCAN on HfCl4 gas instead; O 1s at 539.9 eV in H2O gas (as given by Ozaki et al., 2016). ", "known_errors": "Our lab check was on OH, water and small molecules on oxides, half of them on TiO₂. r²SCAN missed 14 measured shifts between two lines of one element in one sample by 0.30 eV on average, or 11% of their mean size (HSE06 by 0.31 eV and PBEsol by 0.29 eV), and by 1.1 at most, and had the right sign in 14 of the 14 of 0.2 eV or more. It missed 4 distances between lines of unlike elements by 0.34 eV on average, or 0.16% (HSE06 by 0.26 eV and PBEsol by 0.53 eV), and by 0.5 at most. That met our own marks. It had no case like this one, with such a species on this sort of substrate, so these values' errors may be larger. A transition metal's own line in a compound is less sure: r²SCAN missed 6 measured shifts of Ti, Cr, Fe and Co between gases by 0.45 eV on average, or 18% (HSE06 by 0.30 eV). The scale of Ta and Hf is set in a metallic crystal, and carries over to other materials less well. On such scales r²SCAN's binding energies of gases were off from measurements by -0.1 to +0.1 eV for Sn, -1.2 to -0.3 eV for Ti, -1.1 to -0.3 eV for Cr, +0.3 to +0.4 eV for Fe and +0.2 to +0.9 eV for Co (at most 0.3%), and no other element was tested. A distance between such a line and another element's has that error too, and shifts between like compounds should be surer. On the molecules by which we chose the PAW files, r²SCAN's shifts differed on average from those of all-electron PySCF, whose whole core relaxes, by 0.19 eV for Ta (6%; 3 molecules; 0.07 eV in the final-state part alone), 0.09 eV for Cl (3%; 7 molecules; 0.03 eV in the final-state part alone), 0.04 eV for Hf (2%; 3 molecules; 0.25 eV in the final-state part alone) and 0.03 eV for O (2%; 8 molecules; 0.05 eV in the final-state part alone). In tests on a few insulators and semiconductors, a line moved by 0.03 eV on average and 0.16 at most with the holes twice as far apart, at the same coverage (21 holes, in PBEsol); by 0.03 eV on average and 0.10 at most with a thicker slab (9 holes, in PBEsol); by 0.01 eV on average and 0.08 at most with a finer k-mesh (15 holes, in PBEsol); by 0.03 eV on average and 0.13 at most with a cutoff of 600 eV and exact projectors (9 holes, in r²SCAN). Between our thin slabs of one compound, the distance of the substrate's own lines from each other varies by up to about 0.4 eV (0.7 in SrTiO₃). No shift of a surface species from a free molecule was checked against measurements, and such a one also has the error of the face's vacuum level. The lines are for this coverage, and include the field of the species in the other cells. In three PBEsol tests outside metals, a quarter of the coverage moved a line by 0.14 to 0.37 eV, or 14 to 27% of the species' change to the vacuum level. A line also depends on its structure: bonds 0.02 Å shorter moved one molecule's Hf 4f by 0.22 eV.", "substrate": {"about": "Its own lines are of a hole on one atom near the clean slab's middle, which is only 4 Å under its outermost atoms, moved by their initial-state shifts to the mean of that element's atoms there.", "binding_energy_eV": {"Hf 4f7/2": {"r²SCAN": 21.57, "HSE06": 21.54, "PBEsol": 21.24}, "O 1s": {"r²SCAN": 535.48, "HSE06": 535.48, "PBEsol": 535.65}}, "standard_deviation_of_those_atoms'_levels_in_r²SCAN_eV": {"Hf": 0.1, "O": 0.33}, "electronic_permittivity_in_the_slab's_middle_in_r²SCAN": 4.5, "change_of_the_vacuum_level_from_the_clean_face's_in_r²SCAN_eV": 0.75}, "lines": [{"line": "Ta 4f7/2", "atom": "Ta1", "which_is": "Ta in TaCl5, bonded to 5 Cl, and to O of the surface", "atoms_like_it_with_itself": 1, "bond_lengths_ang": {"Cl": [2.31, 2.32, 2.39, 2.48, 2.5], "surface O": [1.88]}, "height_over_the_clean_face's_outermost_heavy_atom_ang": 1.9, "binding_energy_eV": {"r²SCAN": 32.09, "HSE06": 32.16, "PBEsol": 31.45}, "shifts": [{"from": "free TaCl5's Ta bonded to 5 Cl", "eV": {"r²SCAN": -1.76, "HSE06": -1.68, "PBEsol": -1.8}, "initial-state_part_in_r²SCAN_eV": -0.49, "final-state_part_in_r²SCAN_eV": -1.27}], "in_r²SCAN": {"bader_charge_without_and_with_the_hole_e": [2.62, 2.34], "species'_gain_of_bader_electrons_with_the_hole": 0.39, "correction_for_the_hole's_images_already_included_eV": 2.66}}, {"line": "Cl 2p3/2", "atom": "Cl2", "which_is": "Cl in TaCl5, bonded to Ta, and to Hf of the surface", "atoms_like_it_with_itself": 2, "bond_lengths_ang": {"Ta": [2.5], "surface Hf": [2.68]}, "height_over_the_clean_face's_outermost_heavy_atom_ang": 1.5, "binding_energy_eV": {"r²SCAN": 203.98, "HSE06": 204.01, "PBEsol": 203.99}, "shifts": [{"from": "free TaCl5's Cl bonded to Ta (the mean of 5 such atoms, at 205.97 eV in r²SCAN, which lie from 205.54 to 206.26)", "eV": {"r²SCAN": -1.99, "HSE06": -1.99, "PBEsol": -1.98}, "initial-state_part_in_r²SCAN_eV": -0.92, "final-state_part_in_r²SCAN_eV": -1.07}], "in_r²SCAN": {"bader_charge_without_and_with_the_hole_e": [-0.63, 0.03], "species'_gain_of_bader_electrons_with_the_hole": 0.18, "range_of_the_like_atoms'_initial-state_shifts_from_this_one_eV": [0.0, 0.23], "correction_for_the_hole's_images_already_included_eV": 2.61}}, {"line": "Cl 2p3/2", "atom": "Cl3", "which_is": "Cl in TaCl5, bonded to Ta", "atoms_like_it_with_itself": 1, "bond_lengths_ang": {"Ta": [2.32]}, "height_over_the_clean_face's_outermost_heavy_atom_ang": 4.1, "binding_energy_eV": {"r²SCAN": 203.79, "HSE06": 203.85, "PBEsol": 203.82}, "shifts": [{"from": "free TaCl5's Cl bonded to Ta (the mean of 5 such atoms, at 205.97 eV in r²SCAN, which lie from 205.54 to 206.26)", "eV": {"r²SCAN": -2.18, "HSE06": -2.15, "PBEsol": -2.14}, "initial-state_part_in_r²SCAN_eV": -1.12, "final-state_part_in_r²SCAN_eV": -1.06}], "in_r²SCAN": {"bader_charge_without_and_with_the_hole_e": [-0.53, 0.1], "species'_gain_of_bader_electrons_with_the_hole": 0.25, "correction_for_the_hole's_images_already_included_eV": 2.86}}, {"line": "Cl 2p3/2", "atom": "Cl4", "which_is": "Cl in TaCl5, bonded to Ta", "atoms_like_it_with_itself": 2, "bond_lengths_ang": {"Ta": [2.31]}, "height_over_the_clean_face's_outermost_heavy_atom_ang": 2.3, "binding_energy_eV": {"r²SCAN": 204.22, "HSE06": 204.26, "PBEsol": 204.2}, "shifts": [{"from": "free TaCl5's Cl bonded to Ta (the mean of 5 such atoms, at 205.97 eV in r²SCAN, which lie from 205.54 to 206.26)", "eV": {"r²SCAN": -1.75, "HSE06": -1.74, "PBEsol": -1.77}, "initial-state_part_in_r²SCAN_eV": -0.68, "final-state_part_in_r²SCAN_eV": -1.07}], "in_r²SCAN": {"bader_charge_without_and_with_the_hole_e": [-0.52, 0.1], "species'_gain_of_bader_electrons_with_the_hole": 0.17, "range_of_the_like_atoms'_initial-state_shifts_from_this_one_eV": [0.0, 0.17], "correction_for_the_hole's_images_already_included_eV": 2.72}}, {"line": "Hf 4f7/2", "atom": "Hf5", "which_is": "surface Hf bonded to 6 O, and to Cl of the species", "atoms_like_it_with_itself": 2, "bond_lengths_ang": {"O": [2.07, 2.09, 2.11, 2.16, 2.21, 2.25], "species Cl": [2.68]}, "height_over_the_clean_face's_outermost_heavy_atom_ang": -1.1, "binding_energy_eV": {"r²SCAN": 21.68, "HSE06": 21.67, "PBEsol": 21.33}, "shifts": [{"from": "the substrate's own line", "eV": {"r²SCAN": 0.12, "HSE06": 0.14, "PBEsol": 0.09}, "initial-state_part_in_r²SCAN_eV": 0.11, "final-state_part_in_r²SCAN_eV": 0.01}], "in_r²SCAN": {"bader_charge_without_and_with_the_hole_e": [2.64, 2.77], "range_of_the_like_atoms'_initial-state_shifts_from_this_one_eV": [0.0, 0.14], "correction_for_the_hole's_images_already_included_eV": 2.34}}, {"line": "O 1s", "atom": "O6", "which_is": "surface O bonded to 2 Hf, and to Ta of the species", "atoms_like_it_with_itself": 1, "bond_lengths_ang": {"Hf": [2.14, 2.26], "species Ta": [1.88]}, "height_over_the_clean_face's_outermost_heavy_atom_ang": 0.1, "binding_energy_eV": {"r²SCAN": 536.0, "HSE06": 536.01, "PBEsol": 536.1}, "shifts": [{"from": "the substrate's own line", "eV": {"r²SCAN": 0.52, "HSE06": 0.52, "PBEsol": 0.45}, "initial-state_part_in_r²SCAN_eV": 0.55, "final-state_part_in_r²SCAN_eV": -0.03}], "in_r²SCAN": {"bader_charge_without_and_with_the_hole_e": [-1.2, -0.76], "correction_for_the_hole's_images_already_included_eV": 2.57}}], "agreement_of_the_functionals": {"shifts_whose_sign_they_agree_on": 5, "shifts_whose_sign_they_disagree_on": 0, "other_shifts_within_0.1_eV_of_zero_in_one_or_more": 1, "their_mean_span": "0.05 eV, or 4% of the shifts' mean size"}, "clean_face's_top_atoms'_binding_energies_in_r²SCAN_eV": ["O bonded to 2 Hf, 0.0 Å deep: 534.35", "Hf bonded to 6 O, 1.4 Å deep: 21.67", "O bonded to 3 Hf, 0.5 Å deep: 535.17", "Hf bonded to 7 O, 1.4 Å deep: 21.33", "O bonded to 4 Hf, 2.2 Å deep: 535.37", "O bonded to 3 Hf, 1.0 Å deep: 535.04", "O bonded to 3 Hf, 2.5 Å deep: 535.28"], "structure": {"about": "In Å, with z along the outward normal. The atoms with lines are numbered, and the rest of the species and the slab's nearest atoms follow.", "cell_ang": [[11.87, 0.0, 0.0], [-4.945, 11.033, 0.0], [0.0, 0.0, 23.0]], "atoms": ["Ta1 0.00 0.00 0.00", "Cl2 -1.69 -1.80 -0.34", "Cl3 -0.50 -0.22 2.25", "Cl4 1.75 1.42 0.48", "Hf5 -2.19 -2.21 -2.95", "O6 -0.01 0.57 -1.80", "Cl 1.47 -1.85 -0.34", "Cl -1.85 1.65 -0.05", "O -2.16 -2.60 -4.98", "O -3.39 -3.81 -2.33", "O -0.18 -1.64 -3.23", "Hf 1.12 -0.08 -3.48", "O -0.94 -3.97 -2.79", "O -2.77 -0.12 -2.53", "O -4.23 -1.78 -3.78", "Hf -1.69 1.74 -2.75", "O -0.62 0.96 -4.30", "O -0.28 3.31 -2.72", "O 2.89 -0.08 -2.40", "O -2.73 3.61 -2.36", "O 2.03 1.89 -3.82", "O 2.87 -3.89 -2.47", "Hf 0.95 -3.45 -3.28", "Hf -5.23 -3.68 -3.29", "Hf -3.87 -1.71 -5.87", "Hf -2.25 -5.64 -2.77", "Hf -4.66 0.23 -3.32", "Hf -7.82 -1.99 -2.73"]}, "run_times": ["the ground state of a slab in VASP, in PBEsol and then r²SCAN and then HSE06, with its answer to a field (114 atoms): 4,096 s on 16 vCPUs (AMD EPYC).", "a core hole of a slab in VASP, in PBEsol and then r²SCAN and then HSE06, 6 runs (114 atoms): 1,803 to 2,826 s each on 16 vCPUs (AMD EPYC, Intel Xeon)."]}